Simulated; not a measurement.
{"material": "amorphous SiO₂/largely crystalline HfO₂ with an oxide layer of 50% Ca and 50% Sm", "family": "dipole layers between amorphous silica and largely crystalline hafnia", "design": {"dopant": "Sm", "codopant": "Ca", "share": 50}, "added_cations_1e14_per_cm2": {"Ca": 3.63, "Sm": 3.63}, "method": "Learned potentials made this structure. NEP89 quenched the two films, and PET-MAD relaxed them, and then, with every mass set to 25 u, melted the middle of the stack at 5000 K, held it at 3200 K for 4.5 ps, cooled it to 1400 K in 9 ps and then to 100 K, and relaxed it. r²SCAN in our DFT code at 500 eV (PAW, Γ point, dipole correction) then relaxed it for up to 12 steps, towards 0.12 eV/Å. Atoms tagged 0 stayed where the potentials put them, and those tagged 2 moved as one body. The undoped stacks' and crystalline oxides' values were calculated beforehand in our DFT code, with the same PAW files. A threshold shift is the vacuum step of a blank, which is the same stack with a layer of HfO₂, less this stack's. The learned potential is poor for open 4f shells, so it melted Y in place of Sm, and only the DFT relaxation tells the two apart. There Sm is trivalent, with its 4f electrons held in the core, so their levels are left out of the gap.", "check_against_measurements": "This method missed its check: for six elements, differences between mean shifts were 0.32 V off, where 0.25 was allowed and predicting no change gives 0.44. That supports a large change's direction, and not its size. The other quantities are unchecked. No measured shift was compared for Ca. No measured shift was compared for Sm.", "limits": "There is no silicon channel, gate metal or fixed charge, and the layer was put at the interface by hand. The potentials have no explicit long-range electrostatics. PET-MAD's energies favour large dipoles more than r²SCAN's do, so it probably exaggerates differences between layers. The slab's free faces can set its gap. The melt's height is fixed by an assumed volume for each oxide, which the added thickness mostly repeats.", "note": "This is one small glass. Its step scatters from glass to glass by 0.6 to 1.2 V, depending on the layer, so only the mean of many is a prediction. A state's shares are as our DFT code divides it among the atoms, and another division would give other shares.", "caution": "Some of these results are doubtful; see the notes after them.", "zero_of_the_shifts": "The blank only adds HfO₂ to HfO₂, which should shift nothing, yet its vacuum step lies 0.26 ± 0.05 V from that of the stack with no layer, for an unknown cause. So the zero of these shifts is unsure by about that much, and those from the blank were mostly more negative than the measured ones.", "threshold_shift_of_all_cells_V": {"mean": -0.645, "standard_error": 0.078, "cells": 128, "mean_from_the_stack_with_no_layer": -0.38}, "r2SCAN": {"vacuum_step_hafnia_less_silica_eV": 0.126, "slab_gap_eV": 3.573, "highest_filled_state_shares": {"Si": 0.0, "O": 0.94, "Hf": 0.06, "Sm": 0.0, "Ca": 0.0}, "lowest_empty_state_shares": {"Si": 0.0, "O": 0.42, "Hf": 0.57, "Sm": 0.0, "Ca": 0.0}, "threshold_shift_V": -1.286, "largest_force_left_eV_per_angstrom": 0.063, "dopants": {"Ca": {"effective_coordination_number": 4.66, "oxygen_bond_angstrom": 2.343, "share_of_its_oxygens_on_Si": 0.47, "share_of_its_oxygens_on_Hf": 0.65}, "Sm": {"effective_coordination_number": 5.42, "oxygen_bond_angstrom": 2.327, "share_of_its_oxygens_on_Si": 0.39, "share_of_its_oxygens_on_Hf": 0.61}}, "Si_O_Si_bridges": 43, "oxygens_on_one_Si": 11, "O_O_bonds": 0}, "structure_from_the_learned_potentials": {"cell_angstrom": [10.5, 10.5, 29.0], "elements": "Si Si O O Si O Si O Si Si O O O O O O Si O O Si O O Si O O O O O Si O O O O Si O O Si Si O O Si O Si Si O O Si Si O O O O O O Si O O O O O O O Si O O Si O Si Si O O Si O O O O O O Hf O Hf O O O Hf O O O O O O O Hf O O Hf O O O Hf O Hf Hf Hf Hf O Hf O Hf Hf O Hf O O O O O Hf O O Hf Hf O O Hf Hf O O O O O O O O O Hf Hf O O O Hf O Hf Hf O O O O Sm O Ca Sm O Sm Sm O O Ca O Ca O Ca", "tags": "010100001110000111011110010011111110011000011100010101100011100111101110222111122111211111221222111121221221211221212112212121111211122211211112111111111111111111", "positions_angstrom": [[4.026, 0.804, 6.145], [7.619, 2.939, 12.217], [7.85, 9.579, 5.299], [8.135, 5.777, 10.039], [6.425, 9.243, 6.057], [7.815, 1.216, 8.513], [9.622, 6.257, 5.974], [5.628, 2.714, 8.792], [6.597, 8.117, 11.529], [3.05, 2.334, 10.866], [2.512, 5.326, 12.084], [0.784, 2.546, 5.454], [5.471, 4.987, 5.505], [0.204, 5.222, 5.274], [9.85, 6.064, 7.593], [6.439, 7.661, 9.943], [6.622, 1.663, 9.486], [1.568, 9.974, 9.49], [6.724, 6.075, 7.566], [6.788, 6.244, 9.218], [10.158, 4.331, 9.556], [3.836, 3.728, 10.408], [9.36, 5.003, 10.786], [9.876, 7.841, 5.627], [8.093, 5.905, 5.465], [5.838, 9.531, 11.905], [2.8, 4.302, 5.393], [1.184, 4.244, 7.467], [6.202, 5.174, 15.66], [5.797, 0.308, 9.729], [1.515, 6.087, 9.456], [2.398, 1.893, 9.443], [8.15, 1.772, 13.286], [4.744, 4.019, 9.077], [5.603, 5.238, 9.754], [3.598, 0.368, 7.678], [8.024, 10.09, 8.422], [1.596, 6.26, 11.103], [7.293, 6.338, 15.485], [4.524, 2.376, 5.989], [1.084, 0.961, 5.757], [5.212, 10.276, 5.673], [9.383, 9.387, 5.869], [9.257, 9.374, 11.159], [6.316, 3.641, 12.77], [3.617, 9.394, 10.551], [1.238, 4.073, 5.855], [2.177, 0.593, 8.467], [4.113, 4.438, 7.646], [9.648, 9.847, 13.906], [6.049, 7.687, 5.658], [3.361, 4.499, 17.261], [2.629, 0.649, 5.277], [8.4, 9.421, 9.805], [9.553, 0.8, 13.148], [6.734, 9.429, 7.659], [9.28, 9.691, 7.474], [1.032, 0.646, 7.345], [7.29, 2.28, 10.795], [2.131, 2.612, 12.139], [0.029, 5.866, 11.614], [10.432, 10.447, 5.176], [4.257, 4.004, 6.088], [9.422, 0.443, 11.58], [8.868, 3.992, 11.958], [1.934, 9.29, 10.972], [0.208, 8.752, 11.166], [0.467, 5.274, 8.487], [4.803, 10.352, 10.923], [8.169, 8.421, 12.031], [2.226, 7.686, 11.48], [6.55, 6.152, 5.972], [5.135, 9.893, 23.012], [7.601, 8.474, 21.67], [2.586, 10.017, 23.126], [4.907, 5.092, 14.657], [0.839, 3.034, 19.527], [10.325, 1.224, 21.114], [2.271, 10.135, 17.496], [10.108, 10.045, 23.168], [9.437, 1.47, 22.816], [1.906, 10.394, 15.311], [8.887, 6.689, 19.269], [3.317, 8.435, 17.182], [9.204, 4.808, 22.683], [6.082, 1.323, 17.253], [6.032, 3.237, 18.981], [0.724, 8.747, 17.162], [4.263, 1.411, 14.327], [10.373, 4.926, 21.056], [2.697, 6.674, 23.053], [7.625, 4.622, 21.499], [4.812, 1.454, 18.98], [0.2, 3.133, 22.962], [8.07, 6.5, 23.143], [6.357, 10.078, 21.442], [3.506, 3.116, 19.436], [8.691, 1.356, 17.318], [5.032, 5.013, 21.06], [2.047, 3.084, 17.936], [5.165, 1.418, 21.207], [4.587, 8.293, 18.854], [3.84, 8.357, 22.564], [1.53, 3.129, 21.436], [7.383, 10.074, 17.635], [2.353, 8.384, 21.15], [1.242, 10.08, 21.519], [8.377, 4.852, 17.588], [3.892, 1.17, 22.816], [10.009, 1.303, 19.035], [0.89, 6.672, 19.206], [9.262, 8.149, 22.72], [0.01, 6.56, 23.024], [5.753, 5.459, 17.23], [2.43, 4.922, 21.209], [8.876, 3.01, 19.255], [5.418, 1.861, 23.824], [4.691, 4.892, 19.016], [3.722, 10.183, 18.996], [8.288, 3.08, 23.524], [6.566, 6.449, 21.626], [9.929, 4.881, 18.998], [7.676, 0.99, 22.095], [2.243, 3.093, 14.89], [3.96, 5.058, 22.718], [7.435, 6.714, 17.817], [3.414, 1.612, 17.311], [8.916, 10.066, 19.107], [3.589, 6.565, 18.955], [3.116, 3.134, 22.887], [10.34, 8.34, 21.096], [6.236, 6.534, 19.5], [0.85, 1.377, 17.496], [5.188, 6.886, 23.0], [2.37, 1.266, 21.295], [1.323, 6.584, 21.455], [7.511, 2.999, 17.692], [5.022, 8.456, 20.893], [5.648, 4.413, 23.504], [1.015, 10.073, 19.378], [2.346, 1.216, 13.805], [7.49, 10.064, 15.612], [10.126, 8.37, 18.846], [6.477, 2.927, 22.585], [6.145, 8.412, 17.628], [6.053, 6.94, 12.463], [1.995, 10.154, 12.422], [8.661, 8.296, 17.271], [2.06, 6.51, 17.182], [1.402, 6.33, 14.856], [6.454, 1.23, 14.78], [4.858, 5.184, 12.422], [0.718, 4.617, 17.473], [1.195, 4.524, 13.735], [4.234, 3.069, 15.722], [4.203, 1.294, 11.422], [6.286, 10.449, 19.433], [1.353, 8.503, 13.985], [0.175, 1.718, 13.842], [10.134, 0.267, 15.903], [6.637, 3.555, 15.77], [7.978, 8.25, 14.551]]}, "structure_after_r2SCAN": {"cell_angstrom": [10.5, 10.5, 29.0], "elements": "Si Si O O Si O Si O Si Si O O O O O O Si O O Si O O Si O O O O O Si O O O O Si O O Si Si O O Si O Si Si O O Si Si O O O O O O Si O O O O O O O Si O O Si O Si Si O O Si O O O O O O Hf O Hf O O O Hf O O O O O O O Hf O O Hf O O O Hf O Hf Hf Hf Hf O Hf O Hf Hf O Hf O O O O O Hf O O Hf Hf O O Hf Hf O O O O O O O O O Hf Hf O O O Hf O Hf Hf O O O O Sm O Ca Sm O Sm Sm O O Ca O Ca O Ca", "tags": "010100001110000111011110010011111110011000011100010101100011100111101110222111122111211111221222111121221221211221212112212121111211122211211112111111111111111111", "positions_angstrom": [[4.026, 0.804, 6.145], [7.454, 3.203, 12.132], [7.85, 9.579, 5.299], [8.036, 5.878, 9.964], [6.425, 9.243, 6.057], [7.815, 1.216, 8.513], [9.622, 6.257, 5.974], [5.628, 2.714, 8.792], [6.46, 8.171, 11.505], [3.007, 2.382, 10.872], [2.18, 5.388, 12.01], [0.784, 2.546, 5.454], [5.471, 4.987, 5.505], [0.204, 5.222, 5.274], [9.85, 6.064, 7.593], [6.256, 7.712, 9.927], [6.672, 1.736, 9.502], [1.503, 9.974, 9.466], [6.724, 6.075, 7.566], [6.678, 6.315, 9.194], [10.108, 4.39, 9.581], [3.742, 3.784, 10.348], [9.25, 5.152, 10.722], [9.876, 7.841, 5.627], [8.093, 5.905, 5.465], [5.759, 9.604, 11.966], [2.8, 4.302, 5.393], [1.184, 4.244, 7.467], [5.555, 5.356, 15.511], [5.897, 0.374, 9.848], [1.482, 6.152, 9.39], [2.406, 1.874, 9.446], [7.815, 1.95, 13.144], [4.73, 4.013, 9.07], [5.532, 5.274, 9.724], [3.598, 0.368, 7.678], [8.024, 10.09, 8.422], [1.426, 6.404, 11.02], [6.581, 6.575, 15.418], [4.524, 2.376, 5.989], [1.084, 0.961, 5.757], [5.212, 10.276, 5.673], [9.383, 9.387, 5.869], [9.112, 9.386, 11.149], [6.108, 3.835, 12.635], [3.573, 9.587, 10.561], [1.238, 4.073, 5.855], [2.177, 0.593, 8.467], [4.113, 4.438, 7.646], [9.16, 10.06, 13.784], [6.049, 7.687, 5.658], [2.496, 4.729, 17.137], [2.629, 0.649, 5.277], [8.398, 9.27, 9.72], [9.165, 0.963, 12.96], [6.734, 9.429, 7.659], [9.28, 9.691, 7.474], [1.032, 0.646, 7.345], [7.354, 2.605, 10.648], [2.032, 2.681, 12.077], [-0.176, 6.158, 11.447], [10.432, 10.447, 5.176], [4.257, 4.004, 6.088], [9.045, 0.495, 11.418], [8.755, 4.243, 11.998], [1.889, 9.408, 10.98], [0.108, 8.905, 11.334], [0.467, 5.274, 8.487], [4.792, 10.484, 10.971], [8.036, 8.406, 11.974], [2.172, 7.787, 11.323], [6.55, 6.152, 5.972], [4.184, 10.134, 22.848], [6.65, 8.714, 21.505], [1.635, 10.257, 22.961], [4.316, 5.228, 14.467], [-0.055, 3.277, 19.322], [9.383, 1.48, 20.949], [1.444, 10.357, 17.385], [9.158, 10.285, 23.004], [8.486, 1.711, 22.651], [1.213, 10.569, 15.226], [7.975, 6.944, 19.141], [2.513, 8.694, 17.021], [8.253, 5.048, 22.518], [5.23, 1.571, 17.067], [5.094, 3.45, 18.765], [-0.128, 8.97, 17.026], [3.766, 1.6, 14.287], [9.437, 5.148, 20.898], [1.746, 6.915, 22.889], [6.674, 4.863, 21.334], [3.902, 1.668, 18.877], [-0.75, 3.374, 22.798], [7.119, 6.74, 22.979], [5.406, 10.319, 21.278], [2.586, 3.346, 19.279], [7.845, 1.606, 17.151], [4.098, 5.241, 20.894], [1.152, 3.299, 17.717], [4.214, 1.658, 21.042], [3.744, 8.508, 18.695], [2.889, 8.597, 22.399], [0.579, 3.37, 21.272], [6.495, 10.326, 17.441], [1.402, 8.624, 20.985], [0.291, 10.32, 21.355], [7.526, 5.085, 17.497], [2.941, 1.411, 22.652], [9.139, 1.532, 18.863], [-0.036, 6.871, 19.048], [8.311, 8.39, 22.556], [-0.941, 6.8, 22.86], [4.943, 5.576, 17.033], [1.48, 5.162, 21.044], [7.981, 3.221, 19.151], [4.467, 2.101, 23.66], [3.778, 5.111, 18.86], [2.834, 10.379, 18.915], [7.337, 3.32, 23.36], [5.615, 6.689, 21.461], [9.073, 5.123, 18.839], [6.725, 1.23, 21.93], [1.623, 3.173, 14.918], [3.009, 5.298, 22.553], [6.571, 6.952, 17.674], [2.553, 1.773, 17.245], [8.014, 10.299, 18.9], [2.712, 6.807, 18.792], [2.165, 3.375, 22.722], [9.388, 8.573, 20.926], [5.304, 6.788, 19.31], [-0.016, 1.572, 17.313], [4.238, 7.127, 22.836], [1.419, 1.506, 21.13], [0.373, 6.824, 21.291], [6.687, 3.226, 17.594], [4.098, 8.678, 20.742], [4.697, 4.653, 23.34], [0.088, 10.316, 19.234], [1.872, 1.354, 13.801], [6.817, 10.322, 15.424], [9.224, 8.597, 18.697], [5.526, 3.168, 22.42], [5.29, 8.651, 17.427], [5.883, 7.066, 12.489], [1.888, 10.267, 12.404], [7.816, 8.512, 17.092], [1.199, 6.749, 16.984], [0.735, 6.543, 14.641], [5.958, 1.566, 14.498], [4.517, 5.344, 12.262], [-0.191, 4.81, 17.261], [0.649, 4.611, 13.594], [3.682, 3.212, 15.814], [4.253, 1.453, 11.427], [5.388, 10.676, 19.26], [0.757, 8.7, 13.834], [-0.181, 1.943, 13.446], [9.285, 0.292, 15.861], [6.089, 3.775, 15.593], [7.283, 8.436, 14.455]]}, "notes_on_the_results": {"known_limit": "Where our DFT code holds a lanthanide's 4f shell in the core, it uses pslibrary's PAW files with an added f projector. That projector was set by agreement with VASP, so a repeat in VASP isn't wholly independent. "}, "run_times": ["melt and quench of 2 cells with the learned potential PET-MAD, 64 runs (162 atoms): 2,143 to 5,808 s each on 4 vCPUs (AMD EPYC, Intel Xeon).", "r²SCAN relaxation in our DFT code, 128 runs (162 atoms): 126 to 911 s each on 16 vCPUs (AMD EPYC, Intel Xeon).", "HSE06 single point in our DFT code, 4 runs (162 atoms): 661 to 1,191 s each on 16 vCPUs (AMD EPYC, Intel Xeon)."]}